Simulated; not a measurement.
{"formula": "Lu2MnO2Se2", "space_group": "P-4m2", "property": "relaxed structure and formation energy", "method": {"name": "r²SCAN", "program": "dft", "known_error": "On compounds other than oxides and halides in our tests, it missed measured formation enthalpies by 0.06 eV per atom and volumes by 1.6% on average. Its competing phases and elements may have used any of our builds. Put on one zero, their energies agreed within 0.13 meV per atom in nine of ten, but about one magnetic run in fifty ended in another state."}, "notes": ["A learned potential took the relaxation's first steps, and DFT finished it. No distortion of lower symmetry was looked for, except any that an order of spins or orbitals brings, so the crystal may be unstable against one.", "The hull is built from a list of measured and predicted phases of these elements, in the same method. Most of those were relaxed by a learned potential and then loosely by DFT, which in a few left the potential's cell as it was.", "In our tests the cohesive energies of 22 transition metals missed by 0.4 eV per atom on average, and a compound carries its elements' errors in proportion.", "A label such as O1 counts that element's sites, in the structure's order.", "Its gap is called direct or indirect in the zone of the magnetic cell, which is twice as large as the crystal's primitive cell and folds its bands.", "r²SCAN can choose the wrong magnetic order, or give one to a crystal that really has none."], "caution": "Some of these results are doubtful; see the notes after them.", "structure": {"cell": {"a": 3.784, "c": 8.905}, "sites": [["Lu", "2g", 0, 0.5, 0.3773], ["Mn", "1a", 0, 0, 0], ["O", "1c", 0.5, 0.5, 0.5], ["O", "1d", 0, 0, 0.5], ["Se", "2g", 0, 0.5, 0.8141]], "relaxed_in": "r²SCAN", "before_relaxation": {"source": "a guess, made by putting other elements into another crystal's structure, and relaxing or resizing it with learned potentials", "space_group": "P-4m2", "cell": {"a": 3.793, "c": 8.879}, "sites": [["Lu", "2g", 0, 0.5, 0.3818], ["Mn", "1a", 0, 0, 0], ["O", "1c", 0.5, 0.5, 0.5], ["O", "1d", 0, 0, 0.5], ["Se", "2g", 0, 0.5, 0.8111]]}}, "values": {"formation_energy_eV_per_atom": -2.624, "energy_above_hull_meV_per_atom": 41, "cohesive_energy_eV_per_atom": 5.86, "band_gap_eV": 2.16, "gap_is_direct": false, "least_direct_gap_eV": 2.49, "density_g_per_cm3": 7.75, "volume_Å3_per_atom": 18.21, "magnetic_order": "antiferromagnetic", "kind_of_order_is_decided_in_this_method": true, "net_moment_μB_per_formula_unit": 0.0, "dimensions_of_bonding": 3, "is_polar": false, "nearest_neighbours_Å": {"Lu–O": 2.18, "Mn–Se": 2.51}, "neighbours": {"Lu": "4 O at 2.18 Å and 4 Se at 3.17 Å [LuO₄Se₄ square antiprism; 1 more Se at 3.89 Å]", "Mn": "4 Se at 2.51 Å [MnSe₄ tetrahedron, angles 98 to 116°]", "O1": "4 Lu at 2.18 Å", "O2": "4 Lu at 2.18 Å", "Se": "2 Mn at 2.51 Å (98° apart) and 4 Lu at 3.17 Å"}, "shortest_distances_of_other_pairs_Å": {"Lu–Lu": 3.45, "Mn–Mn": 3.78, "Lu–Mn": 3.86}, "lowest_mixture_of_other_formulas": [{"formula": "Lu2O2Se", "space_group": "P6_3/mmc", "share_of_atoms": 0.714, "formation_energy_eV_per_atom": -3.354, "structure_is_from": "our own calculations"}, {"formula": "MnSe", "space_group": "F-43m", "share_of_atoms": 0.286, "formation_energy_eV_per_atom": -0.94, "structure_is_from": "the Materials Project"}], "energy_above_that_mixture_meV_per_atom": 41}, "notes_on_the_results": {"notes": ["Through its 4 O and 4 Se, Lu shares faces with 4 Lu, edges with 4 Lu and 2 Mn, and corners with 4 Lu and 4 Mn. Through its 4 Se, Mn shares edges with 4 Lu, and corners with 8 Lu and 4 Mn (Mn–Se–Mn 98°).", "The formation energy is relative to hcp Lu (ferromagnetic in r²SCAN, unlike the real metal; the moments lower that metal by about 25 meV per Lu atom), antiferromagnetic δ-Mn (lower in r²SCAN than its usual form), O₂ molecules and trigonal Se.", "The MnSe in the mixture lies 40 meV per atom below its usual form, which is in space group Fm-3m (COD 1541251).", "Learned potentials relaxed some other structures of this formula and put them higher, and DFT didn't calculate them. The nearest is in space group Cmc2_1, and is estimated to lie about 65 meV per atom higher.", "The relaxed crystal is itself among the listed phases, one built by analogy with a form of Ce₂MnO₂Se₂.", "Without a U, the gap in r²SCAN of a compound with moments on an open d shell can be several times too narrow."]}, "run_times": {"relaxation_and_ground_state": ["The learned potential PET-OMat, first guess at the structure, which DFT may not use (7 atoms): 10 s on 4 vCPUs (AMD EPYC).", "r²SCAN single point, 11 runs (spin-polarised): from 11 s (7 atoms, 72 k-points, light settings) to 52 s (14 atoms, 147 k-points) on 4 vCPUs (Intel Xeon), summing to 4.0 min.", "r²SCAN relaxation, 2 runs (spin-polarised, 6 steps): 40 s (14 atoms, 36 k-points) and 45 s (7 atoms, 144 k-points) on 4 vCPUs (Intel Xeon).", "r²SCAN single point with band energies, 2 runs (14 atoms, 147 k-points, spin-polarised): 21 s (bands at 23 k-points) and 22 s (bands at 50 k-points) on 16 vCPUs.", "Together these used 34 vCPU-minutes."]}}